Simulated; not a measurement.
{"formula": "Sc2RuGeSi", "space_group": "C2/m", "property": "optical response and colour of a metal", "method": {"name": "r²SCAN", "program": "dft", "known_error": "In our tests on 21 metals, its reflectance near 633 nm missed the measured one by 4 percentage points in the median, but by 19 to 28 in copper, TiN and AuAl₂, and in an earlier test by 38 in VN."}, "notes": ["The spectrum is that of independent particles, without local fields or spin–orbit coupling. The free electrons' damping isn't calculated, but taken as 0.1 eV. The transitions between bands are smeared by 0.1 eV, and their lifetimes, which would smooth peaks and dips, are left out.", "A reflectance is a flat surface's at normal incidence, and the colour is that of its mirror reflection in daylight. They and ε are means over polarisations. The film is free-standing and has that mean ε, and the sunlight is AM1.5G. The sphere is far smaller than the wavelength, and a value for a range is a mean over photon energy.", "The lowest plasmon is taken as the first energy at which ε₁ rises through zero with an ε₂ under 2, or under 5 if that zero is sharp. The strongest peak of energy loss can lie far higher. Over 8 eV ε₁ often grazes zero, so the plasmon can be many eV wide, and another zero could have counted. Its energy hasn't been tested against measurement."], "values": {"unscreened_plasma_energy_of_free_electrons_eV": 2.07, "least_unscreened_plasma_energy_over_polarisations_eV": 1.64, "polarisation_of_plasmon_and_onset": "in the direction in which the crystal conducts best", "lowest_plasmon_eV": 17.65, "interband_onset_eV": null, "reflectance_percent": {"450 nm": 47, "550 nm": 45, "633 nm": 48, "650 nm": 48}, "permittivity_at_633_nm": {"ε1": 5.5, "ε2": 18}, "interband_ε2": {"0.5 eV": 35, "0.75 eV": 34, "1 eV": 28, "1.25 eV": 22, "1.5 eV": 19, "2 eV": 17, "3 eV": 15, "5 eV": 9.0}, "colour_CIELAB": {"L*": 73, "a*": 2, "b*": -1, "C*": 3}, "sunlight_absorbed_by_an_opaque_piece_percent": 51, "daylight_through_a_10_nm_film_percent": 28, "width_of_hyperbolic_range_eV": 0.0, "absorption_of_a_small_sphere_in_water_um2_per_um3": {"400 to 700 nm": 13, "700 to 1350 nm": 5.4}, "mean_interband_ε2_from_800_to_2500_nm": 28}, "structure": {"cell": {"a": 10.114, "b": 4.068, "c": 9.608, "beta": 117.87}, "sites": [["Sc", "4i", 0.0026, 0, 0.1712], ["Sc", "4i", 0.1826, 0, 0.6138], ["Ru", "4i", 0.2677, 0, 0.1266], ["Ge", "4i", 0.4791, 0, 0.6225], ["Si", "4i", 0.3603, 0, 0.9365]], "relaxed_in": "r²SCAN", "starting_structure": "a calculated one, made by putting other elements into a structure from the Materials Project or the Crystallography Open Database and relaxing it with the learned potential PET-OMat"}, "ground_state": {"method": "r²SCAN", "program": "dft", "energy_above_hull_meV_per_atom": 2, "magnetic_order": "none"}, "notes_on_the_results": {"notes": ["The free electrons' plasma energy is 2.07 eV (2.5 along b, 2.0 at 10° from a and 1.6 nearly perpendicular to the ab plane). The plasmon is given for light polarised in the direction in which the crystal conducts best. That polarisation's ε₁ first rises through zero at 0.40 eV, but with an ε₂ of 49 that is too damped to count as a plasmon. The lowest zero that is sharp, or has little loss, is the plasmon at 17.65 eV.", "For light polarised in the direction in which the crystal conducts best, the ε₂ of the transitions between bands is already over 1 at 0.3 eV, the lowest energy that is looked at, so no onset is given. A clear window, in which it stays under 1 just above the plasmon, is looked for only where the plasmon lies under 5 eV.", "At 633 nm, depending on the polarisation, the reflectance runs from 44 to 52%, a contrast of 8 points.", "The absorption of a small sphere of it in water has no strong, clear peak between 0.5 and 5 eV, but rises to 50 μm² per μm³ by 5 eV. The sphere's plasmon needs ε₁ near −3.5 and a small ε₂.", "From 4.47 eV to 5.34 eV, ε₁ is negative for one polarisation and positive for another, and that is the widest of several such stretches. But to count as hyperbolic it has to be larger in size than ε₂ in both, and no such range is 0.05 eV wide. Within that stretch it comes nearest at 4.69 eV, where ε is −1.6 + 10i at 43° from c and 1.6 + 10i along b."]}, "run_times": {"this_property": ["r²SCAN single point with independent-particle optics (10 atoms, 450 k-points, 139 bands, k·p interpolation between the k-points): 55 s on 16 vCPUs (AMD EPYC)."]}}